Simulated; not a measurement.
{"formula": "FePd14Pt", "space_group": "Amm2", "property": "magnetic ground state among collinear orders", "method": {"name": "r²SCAN", "program": "dft", "known_error": "On metals of V to Ni other than oxides and halides in our tests, it told rightly whether a magnet has a net moment or is an antiferromagnet in 82 of 96, made strong magnets' net moments 14% too large on average, and gave moments to 13 of 22 that have no magnetic order. Its competing phases and elements may have used any of our builds. Put on one zero, their energies agreed within 0.13 meV per atom in nine of ten, but about one magnetic run in fifty ended in another state."}, "notes": ["The moments are spins alone, and a site's is that within a sphere whose radius is about 0.4 of its atom's shortest bond.", "A label such as Pd1 counts that element's sites, in the structure's order.", "The values with spin–orbit coupling rest on a further run, with no atom moved and the spins started along c. All the others leave it out.", "Moments that are too large can reverse the polarisation's sign, as they do in iron.", "r²SCAN puts the magnetic metals Cr, Fe and Co too low in energy beside many of their compounds, so one that has been made can seem unstable, most of all where that element is among its competing phases.", "In our tests r²SCAN made most magnetic metals' net moments too large, a few by over half. A weak moment can be several times too large, and even a large one may not be real."], "caution": "Some of these results are doubtful; see the notes after them.", "values": {"magnetic_order": "ferromagnetic", "kind_of_order_is_decided_in_this_method": true, "net_moment_μB_per_formula_unit": 9.25, "magnetisation_T": 0.45, "site_moments_μB": {"Fe": 3.61, "Pd1": 0.41, "Pd2": 0.3, "Pd3": 0.4, "Pd4": 0.37, "Pd5": 0.4, "Pd6": 0.42, "Pd7": 0.4, "Pt": 0.51}, "spin_polarisation_at_fermi_level_percent": -72, "with_spin_orbit": {"sizes_of_spin_moments_μB": {"Fe": 3.6, "Pd": {"from": 0.27, "to": 0.39}, "Pt": 0.45}, "net_spin_moment_μB_per_formula_unit": 8.64}, "without_it_on_the_same_k_points": {"sizes_of_spin_moments_μB": {"Fe": 3.6, "Pd": {"from": 0.29, "to": 0.41}, "Pt": 0.5}, "net_spin_moment_μB_per_formula_unit": 8.99}, "list_of_orders": [{"order": "parallel spins", "energy_meV_per_magnetic_atom": 0}, {"order": "spins opposed in none of the Fe–Fe pairs at 5.51 Å and half at 9.03 Å", "energy_meV_per_magnetic_atom": 60}, {"order": "spins opposed in none of the Fe–Fe pairs at 5.51 Å and all at 9.03 Å", "energy_meV_per_magnetic_atom": 122}, {"order": "spins opposed in 2/3 of the Fe–Fe pairs at 5.51 Å and all at 9.03 Å", "energy_meV_per_magnetic_atom": 134}]}, "structure": {"cell": {"a": 9.034, "b": 5.51, "c": 9.555}, "sites": [["Fe", "2a", 0, 0, 0], ["Pd", "2b", 0.5, 0, 0.1676], ["Pd", "2b", 0.5, 0, 0.6677], ["Pd", "4c", 0.246, 0, 0.8366], ["Pd", "4c", 0.2505, 0, 0.335], ["Pd", "4d", 0, 0.2491, 0.2524], ["Pd", "4e", 0.5, 0.2495, 0.9181], ["Pd", "8f", 0.2445, 0.2474, 0.0838], ["Pt", "2a", 0, 0, 0.5005]], "relaxed_in": "r²SCAN", "starting_structure": "a calculated one from the Alexandria database"}, "ground_state": {"method": "r²SCAN", "program": "dft", "energy_above_hull_meV_per_atom": 22}, "notes_on_the_results": {"notes": ["By their coarse meshes of k-points, the list's energies can be several meV off.", "The polarisation is averaged over about 0.1 eV, and is negative since it favours the minority spin.", "This is the lowest state found from nine collinear starts. The list's distances and energies, per Fe, are from rougher runs with fewer k-points, on the structure relaxed from parallel spins. With the full k-points, and relaxed only where that promised a gain, the best other state of short period (spins opposed in none of the pairs at 5.51 Å and all at 9.03 Å) lies 128 meV per Fe higher. An order that turns over less often, as with two layers up and two down, or unevenly, as with one spin in four, lies closer to parallel spins, at +60 meV per Fe in the rougher runs, but isn't counted as the best other state. The list leaves out further states, from +148 up."]}}